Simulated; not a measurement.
{"formula": "Er5Pt3", "space_group": "P6_3/mcm", "property": "electric field gradients and quadrupole couplings", "method": {"name": "r²SCAN", "program": "our DFT code", "known_error": "These runs use's own PAW data, which differ from the ground state's."}, "notes": ["The gradients are for atoms at rest. Vzz is the tensor's principal value of largest size. A site's number counts its element's sites in the structure's order.", "Spin–orbit coupling is left out, which can move the gradients at and beside Pt. In our tests it moved some heavy elements' by next to nothing, and Bi's in Bi₂Se₃ by over half.", "We haven't compared a gradient at Pt with measurement, so the known error doesn't cover it.", "In our tests on five metals of lanthanides with 4f in the core, each relaxed in both codes, our DFT code's and VASP's gradients at atoms other than the lanthanide and Pt differed by up to a quarter, and small ones and their asymmetries by more.", "The remaining notes are on the crystal's structure and ground state.", "A real form can lie above another if it is made at high pressure or temperature. DFT can also misrank two forms, as r²SCAN puts rutile above anatase, and hcp Co above bcc.", "Er is calculated as trivalent, with its 4f electrons held in the core, so their moment and levels are left out. Its PAW file is pslibrary's, regenerated with an added f projector that was set by agreement with VASP.", "The ground state's values with spin–orbit coupling are our DFT code's without it, plus the changes that VASP finds in r²SCAN, since our DFT code can't add it with our PAW files that hold 4f electrons in the core."], "values": {"sites": {"Er1": {"Vzz_1e21_V_per_m2": null}, "Er2": {"Vzz_1e21_V_per_m2": null}, "Pt": {"Vzz_1e21_V_per_m2": 7.41, "asymmetry": 0.56, "Vzz_axis": "at right angles to c (towards a neighbouring Er)"}}}, "structure": {"cell": {"a": 8.333, "c": 6.052}, "sites": [["Er", "4d", "1/3", "2/3", 0], ["Er", "6g", 0.2462, 0, 0.25], ["Pt", "6g", 0.6049, 0, 0.25]], "relaxed_in": "r²SCAN", "starting_structure": "a calculated one from the Materials Project"}, "ground_state": {"method": "r²SCAN", "program": "our DFT code", "energy_above_hull_meV_per_atom": null, "magnetic_order_without_4f_moments": "none"}, "notes_on_the_results": {"notes": ["In 10²¹ V/m², Vzz comes out as +16.7 (asymmetry 0.00) at Er1 and −9.58 (asymmetry 0.24) at Er2. That isn't given as a value, since the 4f electrons are frozen as a round shell, which leaves out their own gradient.", "By Löwdin's projections in our DFT code, Pt's d orbitals hold 8.99 electrons, and dxy + dx²−y² − (dxz + dyz)/2 − dz² is +0.01, with z along the axis of Vzz. These counts move charge from anions to cations, so they compare only between sites with like neighbours, and to about 0.03 electron. A positive imbalance makes Vzz more positive, but uneven p orbitals, which aren't counted, often outweigh it.", "The gradient at Pt is what is left of large parts that cancel.", "The remaining notes are on the crystal's structure and ground state.", "Another structure of this formula, one from Alexandria in space group P4/ncc, lies 33 meV per atom below the crystal.", "We don't give the energy above the hull, which is in doubt."]}, "run_times": {"this_property": ["Our DFT code, r²SCAN single point with electric field gradients (16 atoms, 704 k-points): 2.3 min on 4 vCPUs (Intel Xeon).", "Our DFT code, r²SCAN single point with electric field gradients on a coarser k-mesh as a check (16 atoms, 288 k-points): 64 s on 4 vCPUs (Intel Xeon).", "Our DFT code, r²SCAN single point (16 atoms, 288 k-points): 62 s on 4 vCPUs (AMD EPYC).", "Together these used 18 vCPU-minutes."]}}